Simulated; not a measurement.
{"subject": "Segregation of Ti in place of Ni to the (110) twin boundary of NiSi (MnP type)", "series": ["Guests in place of Ni at the (110) twin boundary of NiSi (MnP type), in which the guest changes", "Ti in place of Ni at the grain boundaries of NiSi (MnP type), in which the boundary changes"], "method": "Plane-wave PAW r²SCAN, at a cutoff of 480 eV, with no spin–orbit coupling, zero-point energy or entropy. The periodic cell has 144 sites and one guest for every 0.68 nm² of the boundary, 8.3 Å from its images. Its size is fixed, and its second boundary, whose atoms are held, is 12.5 Å away. The learned potential PET-MAD proposed forms at the boundary from 42 starts. r²SCAN relaxed 5 of those forms, mostly the likeliest to be lowest. The perfect crystal, in a cell of 96 sites, was searched likewise. Throughout, the perfect crystal included, the guest replaces one Ni atom. It may prefer another sort of site, which isn't compared here. A guest beside a vacancy wasn't tried, and a large one may lie lower there. Relaxations ran to 0.015 eV/Å, looser than the program's default, on 6 k-points with a Gaussian smearing of 0.25 eV. Each energy is a single point on 36 k-points, at a smearing of 0.15 eV, with a search for lower electronic states, extrapolated to no smearing. In those the program solves a few k-points and interpolates to the rest, which isn't its default, and the search's trials take a coarser mesh. The other cells' meshes are about as dense. The other methods are such single points on r²SCAN's lowest structures, scaled to their own volume of NiSi: PBEsol (360 eV, lengths × 0.9978) and RPBE (360 eV, lengths × 1.0162). Neighbours are an element's atoms up to 1.25 times as far as its nearest. A segregation energy is a form's energy less that of the guest's lowest form in the perfect crystal, so a negative one means that the boundary binds it. Whether the guest would dissolve or precipitate isn't tested.", "known_errors": "In our tests on 6 cases in conducting compounds, twice the area moved the lowest segregation energy by 0.03 eV on average (3% of the mean size, and at most 0.05 eV), and the change in the work of separation by 0.02 eV on average (2% of the mean size, and at most 0.03 eV). Harder searches on other potentials found a form over 0.05 eV lower, in the bulk or at the boundary, in 1 of 20 random cases, and on the faces in 1 of 20. The wider cells were of NiAl, RuAl and TiN, the searches were in those, ZrN and TaN, and neither had a silicide or an antisite.", "lab_check": "Too few measurements could be compared to pass or fail our segregation energies in conducting compounds. Against the only one, a loosely measured free energy in NiAl, r²SCAN bound the guest too strongly, by 438% of the measured size.", "clean_boundary": {"method": "r²SCAN", "crystal": "MnP type", "disorientation_deg": 66.63, "energy_J_m2": 0.647, "excess_volume_A": -0.05, "work_of_separation_J_m2": 3.24, "roomiest_hole_radius_A": 1.94, "roomiest_hole_radius_in_the_bulk_A": 1.93, "repeat_in_coincidence_cells": 1, "found_by": "A search of 999 trials on interatomic potentials, ranked by the learned PET-MAD, varied the grains' slide, the boundary's number of atoms and its repeat, at the crystal's composition. r²SCAN relaxed the lowest candidates, and this is the lowest of those that ended soundly, or the simplest that ties with it."}, "in_the_perfect_crystal": [{"form": "in place of Ni", "r²SCAN": {"site_without_the_guest": {"neighbours": "6 Si at a mean 2.34 Å and 4 Ni at a mean 2.67 Å", "Voronoi_volume_A3": 11.5}, "guest_to_neighbours_A": {"Si": [2.41, 2.48, 2.48, 2.49, 2.49, 2.53], "Ni": [2.56, 2.64, 2.64, 2.83]}, "guest_Voronoi_volume_A3": 13.0, "largest_move_of_the_host_A": 0.22, "guest_Bader_charge_e": 1.25}}], "at_the_boundary": [{"form": "in place of Ni, 1.3 Å from the plane", "such_places_per_nm2": 5.88, "r²SCAN": {"site_without_the_guest": {"neighbours": "6 Si at a mean 2.38 Å and 5 Ni at a mean 2.66 Å", "Voronoi_volume_A3": 11.4}, "guest_to_neighbours_A": {"Si": [2.42, 2.47, 2.49, 2.52, 2.57, 2.65], "Ni": [2.52, 2.63, 2.74, 2.76, 2.81]}, "guest_Voronoi_volume_A3": 12.8, "largest_move_of_the_host_A": 0.31, "guest_Bader_charge_e": 1.28, "segregation_energy_eV": -0.71}}, {"form": "in place of Ni, 1.3 Å from the plane (the roomiest site)", "such_places_per_nm2": 5.88, "r²SCAN": {"site_without_the_guest": {"neighbours": "6 Si at a mean 2.39 Å and 5 Ni at a mean 2.69 Å", "Voronoi_volume_A3": 11.8}, "guest_to_neighbours_A": {"Si": [2.45, 2.47, 2.48, 2.49, 2.59, 2.72, 2.89], "Ni": [2.61, 2.63, 2.71, 2.75, 3.0]}, "guest_Voronoi_volume_A3": 13.2, "largest_move_of_the_host_A": 0.26, "guest_Bader_charge_e": 1.28, "segregation_energy_eV": -0.51}}, {"form": "in place of Ni, 2.9 Å from the plane", "such_places_per_nm2": 5.88, "r²SCAN": {"site_without_the_guest": {"neighbours": "6 Si at a mean 2.34 Å and 5 Ni at a mean 2.79 Å", "Voronoi_volume_A3": 11.5}, "guest_off_that_site_A": 0.31, "guest_to_neighbours_A": {"Si": [2.42, 2.47, 2.48, 2.53, 2.53, 2.55], "Ni": [2.56, 2.62, 2.67, 2.74, 3.1]}, "guest_Voronoi_volume_A3": 12.8, "largest_move_of_the_host_A": 0.26, "guest_Bader_charge_e": 1.25, "segregation_energy_eV": -0.44}}, {"form": "in place of Ni, 2.7 Å from the plane", "such_places_per_nm2": 5.88, "r²SCAN": {"site_without_the_guest": {"neighbours": "6 Si at a mean 2.34 Å and 5 Ni at a mean 2.81 Å", "Voronoi_volume_A3": 11.6}, "guest_to_neighbours_A": {"Si": [2.43, 2.45, 2.5, 2.54, 2.56, 2.57], "Ni": [2.59, 2.67, 2.7, 2.88, 3.07]}, "guest_Voronoi_volume_A3": 13.3, "largest_move_of_the_host_A": 0.33, "guest_Bader_charge_e": 1.27, "segregation_energy_eV": -0.38}}, {"form": "in place of Ni, on the plane (the tightest site)", "such_places_per_nm2": 5.88, "r²SCAN": {"site_without_the_guest": {"neighbours": "6 Si at a mean 2.32 Å and 5 Ni at a mean 2.78 Å", "Voronoi_volume_A3": 11.2}, "guest_to_neighbours_A": {"Si": [2.43, 2.47, 2.48, 2.5, 2.52, 2.53], "Ni": [2.58, 2.58, 2.67, 2.74]}, "guest_Voronoi_volume_A3": 12.8, "largest_move_of_the_host_A": 0.32, "guest_Bader_charge_e": 1.24, "segregation_energy_eV": -0.13}}], "lowest_form": {"segregation_energy_eV": {"r²SCAN": -0.71, "PBEsol": -0.69, "RPBE": -0.66}, "agreement": "The methods agree on the sign. In r²SCAN, PBEsol and RPBE the boundary binds the guest. They span 0.05 eV, or 7% of the largest."}, "cohesion": {"method": "The cell is parted at a cut whose work is within 3% of the least that was found for the clean boundary, by 13 Å of vacuum, with a dipole correction, and relaxed. The change in the work of separation is the guest's energy on the faces less that in its lowest form at the boundary (Rice and Wang's measure), so a positive one strengthens it and a negative one embrittles it. This is ideal brittle parting, with no plasticity, and it matters only as far as the guest gathers there. r²SCAN relaxed 6 of the potential's forms on the faces.", "lab_check": "Too few measurements could be compared to pass or fail our changes to cohesion in conducting compounds. r²SCAN had the right sign for 0 of 2 guests that mechanical tests find to strengthen NiAl's boundaries, or for 2 of 2 with the guest left where the cut finds it. No other compound was checked.", "doubts": ["Some of these results are doubtful; see the notes after them."], "with_the_guest_in_its_lowest_form_on_or_just_under_either_face": {"form": "in the outermost plane of a face that ends in Ni and Si, with one Ni site left empty 1.6 Å away", "r²SCAN": {"site_without_the_guest": {"neighbours": "4 Si at a mean 2.18 Å and 3 Ni at a mean 2.67 Å"}, "guest_off_that_site_A": 1.65, "guest_to_neighbours_A": {"Ni": [2.39, 2.7], "Si": [2.43, 2.53, 2.67, 2.77]}, "largest_move_of_the_host_A": 0.72, "guest_Bader_charge_e": 1.33, "change_in_work_function_eV": -0.43, "segregation_energy_eV": -1.46}, "change_in_work_of_separation_eV_per_guest": {"r²SCAN": -0.75, "PBEsol": -0.74, "RPBE": -0.44}, "at_this_coverage": {"r²SCAN": {"J_m2": -0.18, "percent_of_the_clean_work": -5.5}}, "agreement": "The methods agree on the sign. In r²SCAN, PBEsol and RPBE it lowers the work of separation of the boundary. They span 0.31 eV, or 41% of the largest."}, "with_the_guest_left_where_that_cut_finds_it": {"form": "0.2 Å beyond the outermost plane of a face that ends in Ni and Si, with one Ni site left empty on the other face", "r²SCAN": {"site_without_the_guest": {"neighbours": "4 Si at a mean 2.18 Å and 3 Ni at a mean 2.75 Å"}, "guest_to_neighbours_A": {"Ni": [2.33, 2.45, 2.63], "Si": [2.51, 2.8, 2.8, 2.81]}, "largest_move_of_the_host_A": 0.76, "guest_Bader_charge_e": 1.31, "change_in_work_function_eV": -0.34, "segregation_energy_eV": -0.91}, "change_in_work_of_separation_eV_per_guest": {"r²SCAN": -0.2, "PBEsol": -0.27, "RPBE": 0.12}, "at_this_coverage": {"r²SCAN": {"J_m2": -0.05, "percent_of_the_clean_work": -1.5}}, "agreement": "The methods disagree on the sign. In r²SCAN and PBEsol it lowers the work of this parting, which isn't the easiest. In RPBE it raises the work of this parting, which isn't the easiest. They span 0.39 eV, or 144% of the largest."}, "notes_on_the_results": {"doubts": ["So its faces are metastable, and the value of a guest that disturbs them is unsure by up to about 0.3 eV."]}}, "structure": {"about": "The lowest form at the boundary, relaxed in r²SCAN, in Å, from the guest outwards. The boundary is normal to z.", "cell": [[5.569, 6.108, 0.0], [-5.569, 6.108, 0.0], [0.0, 0.0, 25.082]], "atoms": "Ti 0.00 0.00 0.00; Si -1.47 -1.53 -1.15; Si 2.36 0.69 0.22; Si 1.64 -1.74 0.68; Ni -1.98 -0.89 1.28; Si -0.42 2.36 -0.78; Si 1.52 0.05 -2.07; Ni 0.83 2.18 1.20; Si -1.33 1.44 1.78; Ni 0.15 0.01 2.73; Ni -1.95 0.86 -1.76; Ni 0.82 -2.14 -1.63; Si -0.36 -2.22 2.09; Si -3.17 0.69 0.18; Ni 0.23 1.75 -2.92; Ni -2.56 2.87 -0.19; Si -0.38 -3.86 -0.75; Si 2.35 -0.71 3.11; Ni 3.71 -0.81 1.24; Si -0.42 -2.04 -3.54; Si 1.47 1.71 3.46; Ni -2.58 -3.26 -0.12; Si -1.30 0.38 -3.93; Ni 3.72 0.81 -1.70; Ni 0.90 -3.94 1.17; Ni -2.62 -1.33 -3.09; Si 2.43 2.55 -2.47; Ni 0.93 4.00 -1.59; Si -0.43 3.83 2.21; Ni 0.90 -0.35 -4.37; Ni 3.01 -1.33 -3.04; Si -3.20 -0.74 3.18; Ni -1.93 1.00 4.02; Si 4.24 -1.44 -1.04; Si -4.12 0.12 -2.13; Ni 0.87 -2.16 4.07; Ni -2.59 -2.99 2.55; Si 1.51 4.39 0.76; Si -3.22 2.57 -2.50; Ni -2.64 3.14 2.53; Si -0.43 -0.46 4.92; Si -1.27 -4.67 1.61; Ni 0.18 -4.28 -3.01; Si -0.38 4.03 -3.49; Ni -5.35 0.00 -0.15; Si 1.44 1.91 -4.88; Ni 3.66 1.00 3.93; Ni -1.90 2.63 -4.40; Si -1.33 -2.89 4.46; Ni 0.19 1.78 5.40; Si -1.35 3.22 4.49; Ni 0.86 3.97 4.12; Si 4.25 0.39 -3.93; Si 1.44 -4.45 3.46; Ni -5.35 -0.08 2.56; Ni -1.92 -3.47 -4.45; Si 2.41 -1.76 -5.29; Ni -2.60 -1.20 5.40; Ni 2.96 -1.18 5.37; Si -0.39 -0.22 -6.28; Ni 0.20 -2.47 -5.81; Ni -2.58 0.52 -5.84; Si 2.38 1.06 5.87; Ni -4.70 -0.35 -4.37; Si -3.19 -1.76 -5.32; Ni 2.98 0.52 -5.84; Si 1.46 -4.19 -4.92; Si -3.23 1.06 5.89; Ni 0.19 3.64 -5.79; Ni 0.88 -0.36 6.82; Ni 0.17 -4.31 5.40; Si 1.45 -2.61 6.29; Si 5.14 -0.42 4.86; Si -1.31 2.22 -6.71; Si 1.46 3.47 6.31; Ni 0.88 1.49 -7.16; Si -1.32 -1.09 7.30; Ni -1.92 2.74 6.74; Ni -1.90 -1.64 -7.21; Ni -1.91 -3.35 6.75; Si -0.40 1.35 7.67; Si -1.30 -3.90 -6.73; Si 5.17 -0.21 -6.28; Si 1.47 -2.39 -7.74; Ni 3.66 -1.63 -7.21; Ni -4.71 -0.37 6.79; Si 2.41 0.09 -8.09; Si 4.23 -1.10 7.28; Ni 0.21 -0.65 -8.50; Ni 0.88 -4.62 -7.18; Ni 0.19 -2.50 8.21; Ni -2.60 0.62 8.17; Si -3.15 0.09 -8.09; Si 1.46 3.72 -7.73; Ni 2.97 0.62 8.17; Ni 0.18 3.61 8.21; Si -0.41 -4.76 7.66; Si 1.48 -0.81 9.10; Si -0.36 1.64 -9.12; Ni -2.59 2.31 -8.63; Ni 2.97 2.32 -8.63; Si 2.38 2.87 8.65; Si 2.38 -3.23 8.64; Ni 0.87 1.45 9.57; Si -1.30 -2.08 -9.43; Ni -1.91 -1.54 9.54; Si -4.10 -0.81 9.09; Ni 0.21 5.46 -8.50; Si -0.36 -4.47 -9.13; Ni -1.86 0.18 -10.02; Si -1.32 0.69 10.10; Ni 3.66 -1.54 9.54; Si -1.30 4.03 -9.43; Ni 0.86 -2.72 -10.05; Si 1.55 -0.54 -10.39; Ni 0.86 3.39 -10.05; Ni 0.87 -4.67 9.57; Ni 3.70 0.18 -10.02; Si -0.38 -2.95 10.46; Si -0.38 3.16 10.46; Si 4.25 0.69 10.10; Ni 0.18 -0.73 11.00; Si -4.01 -0.54 -10.39; Si 2.35 1.87 -10.95; Ni 0.22 1.04 -11.36; Ni -2.59 2.41 10.87; Ni 2.98 2.41 10.87; Si -3.21 1.87 -10.95; Ni -2.56 -2.02 -11.35; Si 2.42 -1.41 11.49; Si -0.43 -1.18 -11.77; Ni 3.01 -2.02 -11.35; Si 1.48 0.97 11.79; Si -3.15 -1.41 11.49; Ni 0.18 5.38 11.00; Ni 0.22 -5.07 -11.36; Si -4.09 0.97 11.79; Ni -1.92 0.33 12.42; Si -1.23 2.51 -12.33; Ni 0.92 -2.88 12.39; Si -0.43 4.92 -11.77; Ni 0.92 3.23 12.39; Si -1.23 -3.59 -12.33; Ni 3.64 0.33 12.42"}, "run_times": ["relaxations with the learned potential PET-MAD, which propose the guest's sites, 3 runs (96 to 144 atoms): 143 to 413 s each on 16 vCPUs (AMD EPYC).", "r²SCAN relaxation, 20 runs (96 to 144 atoms): 98 to 1,250 s each on 8 vCPUs (AMD EPYC, Intel Xeon).", "r²SCAN single point, with a search for lower electronic states, in the DFT code, 2 runs (96 atoms): 336 to 769 s each on 8 vCPUs (AMD EPYC).", "PBEsol stresses of the perfect crystal, for its lattice, in the DFT code (8 atoms): 54 s on 16 vCPUs (AMD EPYC).", "PBEsol single point, with a search for lower electronic states, in the DFT code, 2 runs (96 atoms): 165 to 267 s each on 8 vCPUs (AMD EPYC).", "RPBE stresses of the perfect crystal, for its lattice, in the DFT code (8 atoms): 49 s on 16 vCPUs (AMD EPYC).", "RPBE single point, with a search for lower electronic states, in the DFT code, 2 runs (96 atoms): 156 to 266 s each on 8 vCPUs (AMD EPYC).", "r²SCAN single point, with a search for lower electronic states, in the DFT code, 6 runs (144 atoms): 38 to 79 s each on one H200.", "r²SCAN single point, with a search for lower electronic states, in the DFT code, 3 runs (144 atoms): 50 to 73 s each on one H100.", "PBEsol single point, with a search for lower electronic states, in the DFT code, 2 runs (144 atoms): 25 to 26 s each on one H200.", "PBEsol single point, with a search for lower electronic states, in the DFT code, 3 runs (144 atoms): 23 to 37 s each on one H100.", "RPBE single point, with a search for lower electronic states, in the DFT code, 2 runs (144 atoms): 23 to 24 s each on one H200.", "RPBE single point, with a search for lower electronic states, in the DFT code, 3 runs (144 atoms): 23 to 29 s each on one H100.", "r²SCAN single point, with a search for lower electronic states, in the DFT code (144 atoms): 649 s on 16 vCPUs (AMD EPYC).", "r²SCAN relaxation, 2 runs (144 atoms): 15 to 17 s each on one H100."]}